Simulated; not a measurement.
{"formula": "NaDySe2", "space_group": "R-3m", "property": "point defect", "of": {"defect": "Se vacancy"}, "method": {"name": "DD-RSH-CAM supercell at one k-point, with the atoms held where r²SCAN+rVV10 left them after a search in PBEsol, and corrected for its size", "program": "VASP 6.6.1, with our DFT code for the band gap and the permittivities, and pydefect 0.10.1 for the correction", "known_error": "Seven anion vacancies' levels were 0.2 eV from measured ones on average."}, "notes": ["Charges from +2 to 0 were calculated, in a supercell of 48 atoms whose images lie 11.0 Å apart. There, at one mean-value k-point, away from Γ, VASP relaxed six defect structures with PBEsol, and then, with r²SCAN+rVV10, the best at each charge that the defect held. A relaxation stops, often at its first step in the second functional, once it is predicted to gain under 4 meV more in the first or 8 meV in the second, and that gain is counted. One that runs out of steps may have up to 50 meV left. The size correction (after Kumagai and Oba) uses a static permittivity of 8.8 to 15.2 by axis.", "The remaining notes are on the crystal's structure and ground state.", "Dy is calculated as trivalent, with its 4f electrons held in the core, so their moment and levels are left out. Its PAW file is pslibrary's, regenerated with an added f projector that was set by agreement with VASP.", "The gap in r²SCAN+rVV10 is usually too narrow, but the 4f levels that are left out, above all Pr's and Tb's, can really lie inside a wide gap, and make the real one narrower still."], "caution": "Some of these results are doubtful; see the notes after them.", "structure": {"cell": {"a": 4.103, "c": 20.584}, "sites": [["Na", "3a", 0, 0, 0], ["Dy", "3b", 0, 0, 0.5], ["Se", "6c", 0, 0, 0.2442]], "relaxed_in": "r²SCAN+rVV10", "starting_structure": "a calculated one from the Materials Project"}, "values": {"host_band_gap_eV": 3.1, "stable_charges": [2, 1, 0], "further_charges_may_be_stable": true, "transition_levels": [{"charges": "+2/+1", "above_valence_band_eV": 2.04, "below_conduction_band_eV": 1.06}, {"charges": "+1/0", "above_valence_band_eV": 2.71, "below_conduction_band_eV": 0.39}]}, "ground_state": {"method": "r²SCAN+rVV10", "program": "our DFT code", "energy_above_hull_meV_per_atom": 0, "magnetic_order_without_4f_moments": "none"}, "notes_on_the_results": {"notes": ["VASP then ran DD-RSH-CAM on three of the defect's structures and on the perfect cell, with the atoms held. Those are the states that were stable in r²SCAN or might become so, and the hybrid hasn't tested any other charge. The valence-band top is the perfect cell's highest level, moved by r²SCAN's step from its k-point to the true top, and the gap of 3.1 eV is DD-RSH-CAM's by our DFT code. The 4f electrons of Dy are held in the core, so any band edge, level or trapping that they would bring is left out. DD-RSH-CAM's share of exact exchange falls from 100% at short range to 18% at long range, which is the inverse of the crystal's electronic permittivity, and is half way between at 0.4 Å.", "As the Fermi level rises through the gap, the defect's charge goes from +2 to +1, then 0. (+2/+1) lies 2.04 eV above the valence-band top and 1.06 eV below the conduction-band bottom. (+1/0) lies 2.71 eV above the valence-band top and 0.39 eV below the conduction-band bottom. No negative state was found to be stable in the gap.", "Counting from the valence-band top, the study from r²SCAN+rVV10's energies, in HSE06's gap of 2.6 eV, has (+2/+1) at 1.47 eV; (+1/0) at 2.29 eV. That puts (+2/+1) 1.14 eV and (+1/0) 0.33 eV below HSE06's conduction-band bottom.", "At a charge of +2, its 3 nearest Dy (at first 2.86 Å away) move about 0.3 Å outwards, and its 3 nearest Na (at first 3.00 Å away) move about 0.2 Å outwards. At a charge of +1, with one unpaired electron and 76% of the atoms' spin on three Dy, its 3 nearest Dy (at first 2.86 Å away) move about 0.15 Å outwards, and its 3 nearest Na (at first 3.00 Å away) move about 0.1 Å outwards. At a charge of 0, its 3 nearest Dy (at first 2.86 Å away) move about 0.05 Å inwards, and its 3 nearest Na (at first 3.00 Å away) move about 0.1 Å inwards.", "No run was made at a negative charge, since the search stops where PBEsol shows no level of the defect's own for more electrons, so such a state isn't ruled out."]}, "run_times": {"this_property": ["Our DFT code, r²SCAN DFPT permittivity and Born charges with their ground state (4 atoms, 108 k-points, 864-point k-mesh for the field's response in a reduced basis, 1,176-point k-mesh for the sum of the electric susceptibility): 3.4 min on 4 vCPUs (AMD EPYC).", "Our DFT code, RPA@r²SCAN dielectric matrix at one q-point with its ground state (4 atoms, 4 k-points, 898 empty bands, 150 eV screening cutoff): 15 s on 16 vCPUs (Intel Xeon).", "Our DFT code, DD-RSH-CAM single point (4 atoms, 108 k-points): 21 s on 16 vCPUs (Intel Xeon).", "Our DFT code, r²SCAN single point, 2 runs (4 atoms): 6 s (108 k-points) and 8 s (400 k-points) on 4 vCPUs (AMD EPYC).", "Our DFT code, r²SCAN single point with band energies, 3 runs (4 atoms): from 6 s (108 k-points, bands at 8 k-points) to 7 s (196 k-points, bands at 4 k-points) on 4 vCPUs (AMD EPYC), summing to 20 s.", "Our DFT code, HSE06 single point (4 atoms, 108 k-points): 13 s on 16 vCPUs (AMD EPYC).", "Our DFT code, r²SCAN DFPT Γ-point phonons, permittivity and Born charges with their ground state (4 atoms, 108 k-points, 864-point k-mesh for the field's response in a reduced basis, 1,176-point k-mesh for the sum of the electric susceptibility): 4.5 min on 4 vCPUs (AMD EPYC).", "pydefect, finite-size charge corrections, 8 runs: 2 to 3 s each on 4 vCPUs, summing to 21 s.", "Its runs, timed or not, include those on the perfect crystal, and the semilocal search for the defect's structures."]}}